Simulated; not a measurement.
{"formula": "Sr3MgSi2O8", "space_group": "P-3m1", "property": "electronic permittivity and Born charges", "method": {"name": "HSE06 perturbation theory, with the ions held, on the structure from r²SCAN", "program": "dft", "known_error": "In our tests of HSE06 on 19 crystals without moments, the electronic permittivity was typically 2% from the measured one, and at worst 35% too low."}, "notes": ["The indices and the reflectance, at normal incidence, hold well below the gap and above the vibrations, and the polarisability is by Clausius and Mossotti's relation. A single permittivity is a mean over directions, and the single index and the reflectance follow from the mean electronic permittivity. The principal indices are listed lowest first, and the birefringence is their spread.", "Tensors have x along a and y in the plane of a and b, and a Born tensor is that of the atom at its site's listed position, with a row for each direction of the field. An element's sites are numbered in the structure's order.", "The remaining notes are on the crystal's structure and ground state.", "The gap in r²SCAN is typically 20 to 30% too narrow, by our tests."], "caution": "Some of these results are doubtful; see the notes after them.", "values": {"electronic_permittivity": 2.99, "refractive_index": 1.73, "principal_refractive_indices": [1.717, 1.717, 1.757], "birefringence": 0.041, "reflectance_below_the_gap": 0.072, "electronic_polarisability_Å3_per_formula_unit": 17.0, "electronic_permittivity_tensor": [[2.95, 0, 0], [0, 2.95, 0], [0, 0, 3.09]], "born_charges_e": [{"site": "Sr1", "mean": 2.58, "tensor": [[2.55, 0, 0], [0, 2.55, 0], [0, 0, 2.65]]}, {"site": "Sr2", "mean": 2.53, "tensor": [[2.42, 0, 0], [0, 2.42, 0], [0, 0, 2.75]]}, {"site": "Mg", "mean": 2.24, "tensor": [[2.25, 0, 0], [0, 2.25, 0], [0, 0, 2.22]]}, {"site": "Si", "mean": 2.91, "tensor": [[2.78, 0, 0], [0, 2.78, 0], [0, 0, 3.16]]}, {"site": "O1", "mean": -1.92, "tensor": [[-1.49, 0, 0], [0, -1.49, 0], [0, 0, -2.79]]}, {"site": "O2", "mean": -1.97, "tensor": [[-2.18, 0.24, -0.22], [0.24, -1.9, 0.12], [-0.21, 0.12, -1.85]]}]}, "structure": {"cell": {"a": 5.449, "c": 6.925}, "sites": [["Sr", "1a", 0, 0, 0], ["Sr", "2d", "1/3", "2/3", 0.3419], ["Mg", "1b", 0, 0, 0.5], ["Si", "2d", "1/3", "2/3", 0.7775], ["O", "2d", "1/3", "2/3", 0.0075], ["O", "6i", 0.1733, 0.8267, 0.6841]], "relaxed_in": "r²SCAN", "starting_structure": "a calculated one from the Alexandria database"}, "ground_state": {"method": "r²SCAN", "program": "dft", "energy_above_hull_meV_per_atom": 6, "magnetic_order": "none"}, "notes_on_the_results": {"notes": ["The structure's stability wasn't tested in HSE06. In r²SCAN a vibration at Γ is imaginary, at 44i cm⁻¹.", "The remaining notes are on the crystal's structure and ground state.", "The crystal lies 6 meV per atom above another structure of this formula, one from the Materials Project in space group C2/c."]}, "run_times": {"this_property": ["HSE06 single point (14 atoms, 18 k-points): 9 s on 16 vCPUs (Intel Xeon).", "HSE06 DFPT permittivity and Born charges with their ground state (14 atoms, 18 k-points, further k-points of its own for the field's response): 41 s on 16 vCPUs (Intel Xeon).", "Together these used 13 vCPU-minutes."]}}